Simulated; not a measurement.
{"material": "monolayer HfS₂ on NbSe₂", "family": "contacts to monolayer semiconductors", "design": {"channel": "HfS2", "contact": "NbSe2", "face": null}, "system": "monolayer HfS₂ on NbSe₂", "channel": "HfS₂", "contact": "NbSe₂", "contact_structure": "2H", "contact_face": "(0001)", "method": "One unstrained sheet on a slab of the contact, relaxed in r²SCAN+rVV10 by our DFT code, with 0.1 eV of Gaussian smearing, from a structure that the learned potential PET-MAD had chosen and relaxed. The free sheet's HSE06 band edges, with spin–orbit shifts from r²SCAN in VASP, are placed by the electrostatic potential at the sheet's innermost atoms. The values are the cells' weighted mean.", "check_against_measurements": {"summary": "Against published spectra of 18 monolayers on clean conductors (such as those of Bruix et al.), hole barriers were 0.20 eV off (root mean square, and 0.64 at worst), and the change from one channel to another 0.13 eV off, while three monolayer transistors' electron barriers (Xing et al. and Liu et al.) were 0.16 to 0.63 eV under the calculated ones. The change from one contact to another is much less sure: in those spectra it was 0.23 eV off, no better than predicting no change (0.20), and in devices, mostly of thicker flakes that were calculated as one sheet, it was 0.34 eV off against 0.42, a gain that rests on one laboratory's series, with only 5 of 14 large calculated changes measured at half their size or more. One more measured contact gave no result, as its relaxation didn't settle. A later comparison, with one spectrum each of MoSSe, WSSe, PtTe₂, phosphorene, arsenene and PbI₂ (such as that of Sakano et al.), was worse: their hole barriers were 0.38 eV off (0.73 for phosphorene), and a change of channel 0.41 eV, against 0.73 for predicting none. Beyond those, only the dichalcogenides of Mo and W, PtSe₂, InSe and GaSe were compared. The other properties, the metallic compounds and most of the other contacts weren't.", "properties": {"electron barrier": {"bar": "missed, with an error of 0.23 eV in a change of contact in spectra, against 0.20 for predicting no change, though it met the bar in devices and, over all the spectra, for a change of channel", "least_change_taken_as_resolved": "0.45 eV"}, "hole barrier": {"bar": "missed, with an error of 0.23 eV in a change of contact in spectra, against 0.20 for predicting no change, though it met the bar in devices and, over all the spectra, for a change of channel", "least_change_taken_as_resolved": "0.45 eV"}}, "failed": {"a barrier's change between two contacts, against spectra": "an error in a change of 0.23 eV, against a bar of 0.40 and 0.20 for predicting no change, though it beat that against devices"}}, "limits": "This is an ideal, clean and static contact to an undoped sheet, unlike a metal that is evaporated straight onto one. The free sheet's edges are moved rigidly, which leaves out the contact's screening of the gap and the mixing of their states. Barriers read from transistors can be far lower. Only pure Fe, Co and Ni have spin, and no charge density wave is looked for, though a contact's free top layer can relax into one. The sheet can shift one thin slab's work function by up to about 0.3 eV.", "definitions": "The electron barrier is the sheet's conduction edge less the Fermi level, and the hole barrier the Fermi level less its valence edge. The spacing is between the two facing planes of atoms. The work of separation parts the two without letting either relax.", "free_sheet": {"structure": "1T", "lattice_A": [3.633, 3.633], "ionisation_energy_eV": 6.946, "electron_affinity_eV": 4.893}, "values": {"electron_barrier_eV": 0.843, "hole_barrier_eV": 1.21, "work_function_of_slab_underside_eV": 5.778, "vacuum_level_change_on_adding_sheet_eV": -0.047, "rigid_work_of_separation_J_per_m2": 0.256, "spacing_between_outer_planes_A": 3.34}, "cells": [{"contact_thickness": "2 layers", "contact_strains": [-0.003, -0.003], "area_A2": 217.21, "weight": 1, "values": {"electron_barrier_eV": 0.843, "hole_barrier_eV": 1.21, "work_function_of_slab_underside_eV": 5.778, "vacuum_level_change_on_adding_sheet_eV": -0.047, "rigid_work_of_separation_J_per_m2": 0.256, "spacing_between_outer_planes_A": 3.34}, "largest_force_eV_per_A": 0.057, "structure_from_learned_potential": {"cell_A": [[-1.817, -15.732, 0.0], [12.716, -9.439, 0.0], [0.0, 0.0, 29.934]], "symbols": ["Hf", "S", "S", "Hf", "S", "S", "Hf", "S", "S", "Hf", "S", "S", "Hf", "S", "S", "Hf", "S", "S", "Hf", "S", "S", "Hf", "S", "S", "Hf", "S", "S", "Hf", "S", "S", "Hf", "S", "S", "Hf", "S", "S", "Hf", "S", "S", "Hf", "S", "S", "Hf", "S", "S", "Hf", "S", "S", "Hf", "S", "S", "Hf", "S", "S", "Hf", "S", "S", "Se", "Se", "Se", "Se", "Se", "Se", "Se", "Se", "Se", "Se", "Se", "Se", "Se", "Se", "Se", "Se", "Se", "Se", "Se", "Se", "Se", "Nb", "Nb", "Nb", "Nb", "Nb", "Nb", "Nb", "Nb", "Nb", "Nb", "Nb", "Nb", "Nb", "Nb", "Nb", "Nb", "Nb", "Nb", "Nb", "Nb", "Nb", "Se", "Se", "Se", "Se", "Se", "Se", "Se", "Se", "Se", "Se", "Se", "Se", "Se", "Se", "Se", "Se", "Se", "Se", "Se", "Se", "Se", "Se", "Se", "Se", "Se", "Se", "Se", "Se", "Se", "Se", "Se", "Se", "Se", "Se", "Se", "Se", "Se", "Se", "Se", "Se", "Se", "Se", "Nb", "Nb", "Nb", "Nb", "Nb", "Nb", "Nb", "Nb", "Nb", "Nb", "Nb", "Nb", "Nb", "Nb", "Nb", "Nb", "Nb", "Nb", "Nb", "Nb", "Nb", "Se", "Se", "Se", "Se", "Se", "Se", "Se", "Se", "Se", "Se", "Se", "Se", "Se", "Se", "Se", "Se", "Se", "Se", "Se", "Se", "Se"], "positions_A": [[2.178, -31.738, 21.502], [2.179, -29.64, 22.933], [3.999, -30.69, 20.061], [0.36, -28.595, 21.5], [0.361, -26.493, 22.933], [2.182, -27.542, 20.08], [-1.454, -25.447, 21.502], [-1.452, -23.343, 22.932], [0.359, -24.4, 20.058], [7.627, -34.887, 21.498], [7.629, -32.788, 22.933], [9.452, -33.835, 20.068], [5.81, -31.741, 21.504], [5.813, -29.636, 22.934], [7.622, -30.692, 20.072], [3.998, -28.594, 21.503], [3.997, -26.491, 22.934], [5.812, -27.54, 20.058], [2.178, -25.444, 21.502], [2.176, -23.345, 22.932], [3.995, -24.393, 20.062], [0.36, -22.301, 21.492], [0.362, -20.203, 22.931], [2.186, -21.255, 20.068], [-1.455, -19.154, 21.501], [-1.451, -17.052, 22.931], [0.36, -18.11, 20.06], [9.445, -31.739, 21.5], [9.444, -29.637, 22.931], [11.259, -30.685, 20.058], [7.628, -28.591, 21.495], [7.63, -26.496, 22.933], [9.45, -27.542, 20.059], [5.811, -25.447, 21.502], [5.814, -23.345, 22.934], [7.628, -24.404, 20.07], [3.996, -22.301, 21.504], [3.998, -20.198, 22.932], [5.813, -21.25, 20.058], [2.177, -19.155, 21.499], [2.175, -17.052, 22.931], [3.991, -18.098, 20.069], [0.363, -16.008, 21.493], [0.364, -13.909, 22.932], [2.182, -14.958, 20.056], [-1.455, -12.859, 21.502], [-1.455, -10.76, 22.934], [0.362, -11.813, 20.06], [9.446, -25.448, 21.5], [9.444, -23.345, 22.932], [11.264, -24.39, 20.067], [7.628, -22.299, 21.497], [7.628, -20.199, 22.932], [9.443, -21.249, 20.061], [5.812, -19.154, 21.495], [5.812, -17.055, 22.933], [7.631, -18.106, 20.06], [-0.011, -0.014, 16.72], [0.256, -3.454, 16.736], [0.517, -6.906, 16.736], [3.362, -4.944, 16.721], [0.774, -10.34, 16.73], [3.634, -8.397, 16.736], [6.479, -6.45, 16.728], [1.031, -13.79, 16.739], [3.883, -11.844, 16.698], [6.748, -9.901, 16.734], [9.6, -7.934, 16.712], [1.299, -17.231, 16.732], [4.144, -15.293, 16.734], [7.001, -13.344, 16.736], [9.85, -11.394, 16.737], [4.416, -18.746, 16.717], [7.265, -16.783, 16.728], [10.126, -14.839, 16.716], [7.522, -20.234, 16.736], [10.363, -18.29, 16.717], [10.64, -21.738, 16.727], [1.121, -1.657, 15.063], [1.375, -5.1, 15.062], [1.642, -8.541, 15.064], [4.494, -6.607, 15.062], [1.878, -11.996, 15.055], [4.767, -10.028, 15.058], [7.598, -8.097, 15.061], [2.158, -15.436, 15.064], [5.021, -13.505, 15.057], [7.871, -11.544, 15.064], [10.717, -9.605, 15.058], [2.416, -18.878, 15.059], [5.28, -16.93, 15.062], [8.119, -14.983, 15.06], [10.988, -13.033, 15.062], [5.543, -20.386, 15.055], [8.378, -18.443, 15.055], [11.253, -16.489, 15.058], [8.649, -21.865, 15.054], [-1.214, -10.5, 15.061], [-0.944, -13.936, 15.06], [-0.004, -0.006, 13.397], [0.257, -3.451, 13.392], [0.52, -6.898, 13.389], [3.37, -4.95, 13.397], [0.774, -10.339, 13.392], [3.629, -8.396, 13.39], [6.482, -6.449, 13.392], [1.035, -13.794, 13.386], [3.889, -11.842, 13.402], [6.748, -9.897, 13.39], [9.597, -7.945, 13.397], [1.293, -17.233, 13.393], [4.147, -15.292, 13.392], [7.004, -13.338, 13.39], [9.856, -11.396, 13.39], [4.411, -18.733, 13.395], [7.264, -16.785, 13.391], [10.119, -14.838, 13.398], [7.522, -20.233, 13.38], [10.377, -18.287, 13.395], [10.64, -21.733, 13.39], [0.173, -15.582, 10.335], [2.249, -3.296, 10.335], [2.509, -6.742, 10.335], [5.363, -4.795, 10.335], [2.768, -10.189, 10.335], [5.623, -8.241, 10.335], [8.478, -6.293, 10.335], [3.028, -13.635, 10.335], [5.882, -11.687, 10.335], [8.737, -9.739, 10.335], [9.775, -23.524, 10.335], [3.287, -17.081, 10.335], [6.142, -15.133, 10.335], [8.997, -13.185, 10.335], [11.851, -11.237, 10.335], [6.401, -18.579, 10.335], [9.256, -16.631, 10.335], [12.111, -14.684, 10.335], [9.516, -20.078, 10.335], [-0.346, -8.69, 10.335], [-0.086, -12.136, 10.335], [1.125, -1.648, 8.676], [1.384, -5.094, 8.676], [1.644, -8.54, 8.676], [4.498, -6.593, 8.676], [1.903, -11.987, 8.676], [4.758, -10.039, 8.676], [7.612, -8.091, 8.676], [2.163, -15.433, 8.676], [5.017, -13.485, 8.676], [7.872, -11.537, 8.676], [10.727, -9.589, 8.676], [2.422, -18.879, 8.676], [5.277, -16.931, 8.676], [8.132, -14.983, 8.676], [10.986, -13.035, 8.676], [5.536, -20.377, 8.676], [8.391, -18.429, 8.676], [11.246, -16.482, 8.676], [8.651, -21.876, 8.676], [-1.211, -10.488, 8.676], [-0.952, -13.934, 8.676], [0.173, -15.582, 7.0], [2.249, -3.296, 7.0], [2.509, -6.742, 7.0], [5.363, -4.795, 7.0], [2.768, -10.189, 7.0], [5.623, -8.241, 7.0], [8.478, -6.293, 7.0], [3.028, -13.635, 7.0], [5.882, -11.687, 7.0], [8.737, -9.739, 7.0], [9.775, -23.524, 7.0], [3.287, -17.081, 7.0], [6.142, -15.133, 7.0], [8.997, -13.185, 7.0], [11.851, -11.237, 7.0], [6.401, -18.579, 7.0], [9.256, -16.631, 7.0], [12.111, -14.684, 7.0], [9.516, -20.078, 7.0], [-0.346, -8.69, 7.0], [-0.086, -12.136, 7.0]]}, "structure_after_dft": {"cell_A": [[-1.817, -15.732, 0.0], [12.716, -9.439, 0.0], [0.0, 0.0, 29.934]], "symbols": ["Hf", "S", "S", "Hf", "S", "S", "Hf", "S", "S", "Hf", "S", "S", "Hf", "S", "S", "Hf", "S", "S", "Hf", "S", "S", "Hf", "S", "S", "Hf", "S", "S", "Hf", "S", "S", "Hf", "S", "S", "Hf", "S", "S", "Hf", "S", "S", "Hf", "S", "S", "Hf", "S", "S", "Hf", "S", "S", "Hf", "S", "S", "Hf", "S", "S", "Hf", "S", "S", "Se", "Se", "Se", "Se", "Se", "Se", "Se", "Se", "Se", "Se", "Se", "Se", "Se", "Se", "Se", "Se", "Se", "Se", "Se", "Se", "Se", "Nb", "Nb", "Nb", "Nb", "Nb", "Nb", "Nb", "Nb", "Nb", "Nb", "Nb", "Nb", "Nb", "Nb", "Nb", "Nb", "Nb", "Nb", "Nb", "Nb", "Nb", "Se", "Se", "Se", "Se", "Se", "Se", "Se", "Se", "Se", "Se", "Se", "Se", "Se", "Se", "Se", "Se", "Se", "Se", "Se", "Se", "Se", "Se", "Se", "Se", "Se", "Se", "Se", "Se", "Se", "Se", "Se", "Se", "Se", "Se", "Se", "Se", "Se", "Se", "Se", "Se", "Se", "Se", "Nb", "Nb", "Nb", "Nb", "Nb", "Nb", "Nb", "Nb", "Nb", "Nb", "Nb", "Nb", "Nb", "Nb", "Nb", "Nb", "Nb", "Nb", "Nb", "Nb", "Nb", "Se", "Se", "Se", "Se", "Se", "Se", "Se", "Se", "Se", "Se", "Se", "Se", "Se", "Se", "Se", "Se", "Se", "Se", "Se", "Se", "Se"], "positions_A": [[2.179, -31.737, 21.494], [2.18, -29.641, 22.926], [3.999, -30.691, 20.049], [0.362, -28.593, 21.489], [0.362, -26.494, 22.927], [2.18, -27.542, 20.064], [-1.454, -25.445, 21.495], [-1.451, -23.346, 22.933], [0.357, -24.395, 20.051], [7.629, -34.885, 21.498], [7.628, -32.788, 22.933], [9.451, -33.833, 20.063], [5.812, -31.738, 21.496], [5.809, -29.637, 22.93], [7.625, -30.691, 20.066], [3.997, -28.591, 21.488], [3.997, -26.493, 22.926], [5.816, -27.54, 20.048], [2.178, -25.444, 21.489], [2.178, -23.351, 22.931], [3.994, -24.391, 20.05], [0.363, -22.299, 21.493], [0.364, -20.203, 22.934], [2.184, -21.252, 20.064], [-1.454, -19.152, 21.504], [-1.453, -17.052, 22.935], [0.359, -18.108, 20.06], [9.447, -31.738, 21.497], [9.443, -29.639, 22.934], [11.261, -30.684, 20.058], [7.628, -28.591, 21.492], [7.628, -26.497, 22.932], [9.45, -27.542, 20.057], [5.812, -25.446, 21.492], [5.81, -23.349, 22.932], [7.63, -24.401, 20.065], [3.996, -22.298, 21.498], [3.998, -20.201, 22.933], [5.816, -21.246, 20.057], [2.179, -19.152, 21.497], [2.178, -17.052, 22.932], [3.992, -18.1, 20.065], [0.363, -16.005, 21.494], [0.367, -13.907, 22.932], [2.179, -14.961, 20.05], [-1.454, -12.859, 21.498], [-1.452, -10.762, 22.933], [0.359, -11.814, 20.052], [9.446, -25.446, 21.497], [9.445, -23.347, 22.933], [11.264, -24.39, 20.064], [7.628, -22.298, 21.498], [7.628, -20.201, 22.937], [9.44, -21.248, 20.06], [5.814, -19.152, 21.497], [5.813, -17.052, 22.932], [7.631, -18.109, 20.058], [0.008, 0.011, 16.685], [0.262, -3.447, 16.779], [0.543, -6.888, 16.73], [3.374, -4.961, 16.684], [0.781, -10.318, 16.737], [3.625, -8.391, 16.732], [6.494, -6.432, 16.734], [1.039, -13.792, 16.739], [3.887, -11.838, 16.647], [6.763, -9.906, 16.734], [9.611, -7.948, 16.675], [1.282, -17.212, 16.726], [4.13, -15.291, 16.734], [7.009, -13.331, 16.736], [9.852, -11.414, 16.729], [4.401, -18.74, 16.676], [7.271, -16.797, 16.73], [10.108, -14.833, 16.679], [7.525, -20.228, 16.774], [10.377, -18.272, 16.68], [10.625, -21.728, 16.728], [1.089, -1.711, 15.048], [1.343, -5.039, 15.048], [1.62, -8.531, 15.046], [4.555, -6.658, 15.046], [1.82, -11.99, 15.047], [4.793, -9.973, 15.046], [7.559, -8.095, 15.051], [2.153, -15.451, 15.047], [5.056, -13.551, 15.047], [7.888, -11.533, 15.047], [10.74, -9.66, 15.045], [2.362, -18.86, 15.044], [5.298, -16.884, 15.051], [8.047, -15.0, 15.046], [11.058, -13.028, 15.048], [5.594, -20.371, 15.048], [8.375, -18.489, 15.048], [11.294, -16.449, 15.045], [8.607, -21.831, 15.048], [-1.18, -10.533, 15.051], [-0.92, -13.856, 15.045], [0.011, 0.015, 13.408], [0.26, -3.447, 13.333], [0.543, -6.882, 13.374], [3.378, -4.965, 13.408], [0.778, -10.323, 13.372], [3.621, -8.393, 13.373], [6.501, -6.431, 13.375], [1.043, -13.793, 13.368], [3.888, -11.839, 13.436], [6.761, -9.901, 13.375], [9.606, -7.953, 13.419], [1.275, -17.215, 13.377], [4.134, -15.292, 13.375], [7.008, -13.329, 13.371], [9.856, -11.418, 13.376], [4.401, -18.733, 13.419], [7.27, -16.803, 13.376], [10.103, -14.833, 13.411], [7.524, -20.228, 13.34], [10.384, -18.275, 13.417], [10.619, -21.724, 13.378], [0.173, -15.582, 10.348], [2.249, -3.296, 10.348], [2.509, -6.742, 10.348], [5.363, -4.795, 10.348], [2.768, -10.189, 10.348], [5.623, -8.241, 10.348], [8.478, -6.293, 10.348], [3.028, -13.635, 10.348], [5.882, -11.687, 10.348], [8.737, -9.739, 10.348], [9.775, -23.524, 10.348], [3.287, -17.081, 10.348], [6.142, -15.133, 10.348], [8.997, -13.185, 10.348], [11.851, -11.237, 10.348], [6.401, -18.579, 10.348], [9.256, -16.631, 10.348], [12.111, -14.684, 10.348], [9.516, -20.078, 10.348], [-0.346, -8.69, 10.348], [-0.086, -12.136, 10.348], [1.125, -1.648, 8.69], [1.384, -5.094, 8.69], [1.644, -8.54, 8.69], [4.498, -6.593, 8.69], [1.903, -11.987, 8.69], [4.758, -10.039, 8.69], [7.612, -8.091, 8.69], [2.163, -15.433, 8.69], [5.017, -13.485, 8.69], [7.872, -11.537, 8.69], [10.727, -9.589, 8.69], [2.422, -18.879, 8.69], [5.277, -16.931, 8.69], [8.132, -14.983, 8.69], [10.986, -13.035, 8.69], [5.536, -20.377, 8.69], [8.391, -18.429, 8.69], [11.246, -16.482, 8.69], [8.651, -21.876, 8.69], [-1.211, -10.488, 8.69], [-0.952, -13.934, 8.69], [0.173, -15.582, 7.016], [2.249, -3.296, 7.016], [2.509, -6.742, 7.016], [5.363, -4.795, 7.016], [2.768, -10.189, 7.016], [5.623, -8.241, 7.016], [8.478, -6.293, 7.016], [3.028, -13.635, 7.016], [5.882, -11.687, 7.016], [8.737, -9.739, 7.016], [9.775, -23.524, 7.016], [3.287, -17.081, 7.016], [6.142, -15.133, 7.016], [8.997, -13.185, 7.016], [11.851, -11.237, 7.016], [6.401, -18.579, 7.016], [9.256, -16.631, 7.016], [12.111, -14.684, 7.016], [9.516, -20.078, 7.016], [-0.346, -8.69, 7.016], [-0.086, -12.136, 7.016]]}}], "notes_on_the_results": {"notes": ["the contact's top layer has distorted, by up to 0.09 Å, as in a charge density wave that fits this cell or by the sheet's pull, while the slab's bottom was held flat, so the barriers and the step in the vacuum level include any change that this makes in the contact"]}, "run_times": ["starting structure from the learned potential PET-MAD (183 atoms): 45 s on 16 vCPUs (Intel Xeon).", "r²SCAN+rVV10 relaxation in our DFT code, 2 runs (183 atoms): 6,337 to 6,834 s each on 60 vCPUs (AMD EPYC, Intel Xeon).", "r²SCAN+rVV10 single point in our DFT code (183 atoms): 438 s on 60 vCPUs (AMD EPYC).", "r²SCAN+rVV10 single points on the whole and its two parts in our DFT code (183 atoms): 1,208 s on 60 vCPUs (AMD EPYC)."]}